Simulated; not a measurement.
{"formula": "RbCuScBr6", "space_group": "P1", "property": "refractive index and optical absorption", "method": {"name": "r²SCAN+rVV10 by independent particles, moved to HSE06's gap, without excitons, local fields, phonons or spin–orbit coupling", "program": "dft", "known_error": "We have no test on magnets, and in our tests on 54 other crystals with direct gaps over 1.2 eV, it missed the refractive index measured below the gap by 3% on average."}, "notes": ["The onsets share the error of HSE06's gap. In our tests on 44 magnetic insulators of 3d metals, HSE06 missed the measured gap, mostly an edge of absorption, by 0.7 eV on average, and was usually too wide.", "The remaining notes are on the crystal's structure and ground state.", "Without a U, the gap in r²SCAN+rVV10 of a compound with moments on an open d shell can be several times too narrow.", "r²SCAN+rVV10 can choose the wrong magnetic order, or give one to a crystal that really has none."], "caution": "Some of these results are doubtful; see the notes after them.", "structure": {"cell": {"a": 6.59, "b": 6.629, "c": 7.002, "alpha": 94.28, "beta": 98.48, "gamma": 109.31}, "sites": [["Rb", "1a", 0, 0, 0], ["Cu", "1a", 0.8076, 0.3202, 0.4382], ["Sc", "1a", 0.4209, 0.6214, 0.5083], ["Br", "1a", 0.067, 0.5776, 0.2493], ["Br", "1a", 0.1336, 0.2873, 0.6292], ["Br", "1a", 0.4254, 0.8966, 0.7797], ["Br", "1a", 0.4961, 0.3566, 0.2294], ["Br", "1a", 0.6688, 0.9249, 0.3308], ["Br", "1a", 0.7307, 0.5178, 0.7195]], "relaxed_in": "r²SCAN+rVV10", "starting_structure": "a calculated one from the Alexandria database"}, "values": {"refractive_index_at_long_wavelengths": 1.96, "electronic_permittivity": 3.84, "refractive_index_at_589_nm": 2.54, "refractive_index_at_589_nm_by_polarisation": {"at 12° from c": 2.15, "at 39° from b": 2.47, "at 16° from a": 2.98}, "birefringence_at_long_wavelengths": 0.161, "birefringence_at_589_nm": 0.837, "abbe_number": null, "onset_of_direct_absorption_at_1_per_μm_eV": 2.1, "onset_above_band_gap_eV": 0.07, "onset_of_direct_absorption_at_10_per_μm_eV": 2.11, "direct_absorption_at_589_nm_per_μm": 8.0, "efficiency_of_an_ideal_solar_cell_0.5_μm_thick_by_direct_absorption_percent": 18.8}, "ground_state": {"method": "r²SCAN+rVV10", "program": "dft", "energy_above_hull_meV_per_atom": 52, "magnetic_order": "antiferromagnetic"}, "notes_on_the_results": {"notes": ["Every transition is moved up by 1.16 eV, which makes the least direct gap 2.10 eV, as in HSE06. The band gap in HSE06 is 2.02 eV, and without phonons nothing is absorbed between the two.", "The transition across r²SCAN+rVV10's least direct gap is weak: its Kane energy 2|p|²/m is 0.05 eV, as a mean over polarisations. No transition at that point up to 3.0 eV higher has a mean Kane energy of 1 eV. But absorption is strong just above that gap, so the transition across the least direct gap doesn't describe the edge.", "The polarisations' onsets lie close together: their spread, from where one reaches 1 per μm to where all do, is 0.01 eV.", "Up to 9 eV, the mean ε₂, smoothed by 0.1 eV, has peaks of 1.7 at 2.4 eV, 1.3 at 3.0 eV, 3.0 at 5.0 eV and 2.9 at 7.4 eV.", "Light of 589 nm lies above the direct gap, so the index there is the real part of a complex one, which we haven't tested and which can change fast with the wavelength. The mean index doesn't rise from 656 nm to 486, where it is 2.15 and 1.97, so it has no Abbe number.", "The mean indices, the absorption, its onsets and the efficiency are from n and k averaged over the three principal polarisations, whose permittivities are the eigenvalues of the complex tensor. The electronic permittivity is the mean of those eigenvalues in the static limit, and so needn't be the mean index squared. At 589 nm the three polarisations have indices of 2.15, 2.47 and 2.98, and coefficients 4πk/λ of 1.2, 3.3 and 20 per μm. Where the polarisations differ much, a real film or powder can be far from their mean, depending on its grains' size and orientation.", "Sunlight (AM1.5G) offers 14.1 mA/cm² above the band gap of 2.02 eV, of which a film 500 nm thick on a mirror, with no reflection at its front, absorbs 11.9 by direct transitions. With only the radiative loss of a perfect absorber with that gap, a film's efficiency would be 18.8%. That is as uncertain as the absorption near the edge.", "The shift exceeds the gap that it corrects, so the strength of the absorption near the edge is uncertain. Where that absorption is strong, the index is uncertain too, even at long wavelengths. In a magnet one shift for all transitions is crude, and those within an ion's own shell, which colour many such crystals, are missing.", "The remaining notes are on the crystal's structure and ground state.", "The crystal's relaxation moved far from the starting structure."]}, "run_times": {"this_property": ["HSE06 single point with band energies (18 atoms, 18 k-points, bands at 8 k-points, spin-polarised): 57 s on 32 vCPUs (Intel Xeon).", "r²SCAN+rVV10 single point with independent-particle optics (18 atoms, 84 k-points, 190 bands, k·p interpolation between the k-points, spin-polarised): 3.6 min on 16 vCPUs (Intel Xeon).", "r²SCAN+rVV10 single point with independent-particle optics (18 atoms, 84 k-points, 1 k-point for the optics, 39 empty bands, spin-polarised): 3.0 min on 16 vCPUs (Intel Xeon).", "Together these used 2.3 vCPU-hours."]}}